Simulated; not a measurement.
{"formula": "WN", "space_group": "Cm", "property": "electric field gradients and quadrupole couplings", "method": {"name": "r²SCAN", "program": "dft", "known_error": "In our tests on 74 crystals, 83 quadrupole couplings of various elements lay typically 10% from the measured ones, and within 25% four times in five, though small ones can be far off."}, "notes": ["The gradients are for atoms at rest. Vzz is the tensor's principal value of largest size. A coupling is the size of eQVzz/h, for the isotope's tabulated quadrupole moment Q (Stone, IAEA, INDC(NDS)-0833, 2021). A site's number counts its element's sites in the structure's order.", "Spin–orbit coupling is left out, which can move the gradients at and beside W. In our tests it moved some heavy elements' by next to nothing, and Bi's in Bi₂Se₃ by over half.", "We haven't compared a gradient at W1 and W2 with measurement, so the known error doesn't cover it."], "caution": "Some of these results are doubtful; see the notes after them.", "values": {"sites": {"W1": {"Vzz_1e21_V_per_m2": 9.47, "asymmetry": 0.26}, "W2": {"Vzz_1e21_V_per_m2": -6.78, "asymmetry": 0.01}, "N1": {"Vzz_1e21_V_per_m2": 1.5, "asymmetry": 0.72, "Vzz_axis": "towards a neighbouring W", "isotope": "14N", "quadrupole_coupling_size_MHz": 0.74, "highest_NQR_line_MHz": 0.689}, "N2": {"Vzz_1e21_V_per_m2": -2.15, "asymmetry": 0.07, "Vzz_axis": "at 57° to its shortest bond (to W)", "isotope": "14N", "quadrupole_coupling_size_MHz": 1.06, "highest_NQR_line_MHz": 0.814}}}, "structure": {"cell": {"a": 7.153, "b": 2.914, "c": 4.268, "beta": 101.79}, "sites": [["W", "2a", 0, 0, 0], ["W", "2a", 0.3475, 0, 0.4525], ["N", "2a", 0.0587, 0, 0.5245], ["N", "2a", 0.7272, 0, 0.1075]], "relaxed_in": "r²SCAN", "starting_structure": "a calculated one from the Open Quantum Materials Database"}, "ground_state": {"method": "r²SCAN", "program": "dft", "energy_above_hull_meV_per_atom": 31, "magnetic_order": "none"}, "notes_on_the_results": {"notes": ["By Löwdin's projections, N1's p orbital along the axis of Vzz holds 1.36 electrons, and the two across it 1.41 each on average; N2's p orbital along the axis of Vzz holds 1.44 electrons, and the two across it 1.37 each on average. These counts move charge from anions to cations, so they compare only between sites with like neighbours, and to about 0.03 electron. In our tests an imbalance of under 0.2 electron followed the gradient poorly.", "At W1 and W2, a coarser mesh of k-points may change the gradient by up to a quarter, or by 0.04 × 10²¹ V/m² where it is small.", "The remaining notes are on the crystal's structure and ground state.", "The crystal lies 31 meV per atom above another structure of this formula, one from OQMD in space group Pm-3m."]}, "run_times": {"this_property": ["r²SCAN single point with electric field gradients, 2 runs (4 atoms): 20 s (9,600 k-points) and 50 s (26,244 k-points) on 16 vCPUs (AMD EPYC).", "r²SCAN single point (4 atoms, 4,992 k-points): 13 s on 16 vCPUs (AMD EPYC).", "Together these used 22 vCPU-minutes."]}}